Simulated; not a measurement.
{"formula": "Pt3In", "space_group": "I4/mmm", "property": "electric field gradients and quadrupole couplings", "method": {"name": "r²SCAN", "program": "dft", "known_error": "These runs use's own PAW data, which differ from the ground state's."}, "notes": ["The gradients are for atoms at rest. Vzz is the tensor's principal value of largest size. A coupling is the size of eQVzz/h, for the isotope's tabulated quadrupole moment Q (Stone, IAEA, INDC(NDS)-0833, 2021). A site's number counts its element's sites in the structure's order.", "Spin–orbit coupling is left out, which can move the gradients at and beside Pt and In. In our tests it moved some heavy elements' by next to nothing, and Bi's in Bi₂Se₃ by over half."], "caution": "Some of these results are doubtful; see the notes after them.", "structure": {"cell": {"a": 4.085, "c": 15.584}, "sites": [["Pt", "4c", 0, 0.5, 0], ["Pt", "4d", 0, 0.5, 0.25], ["Pt", "4e", 0, 0, 0.125], ["In", "4e", 0, 0, 0.3753]], "relaxed_in": "r²SCAN", "starting_structure": "a calculated one from the Alexandria database"}, "values": {"sites": {"Pt1": {"Vzz_1e21_V_per_m2": -12.5, "asymmetry": 0.18, "Vzz_axis": "at right angles to c"}, "Pt2": {"Vzz_1e21_V_per_m2": 10.5, "asymmetry": 0.0, "Vzz_axis": "along c"}, "Pt3": {"Vzz_1e21_V_per_m2": -7.79, "asymmetry": 0.0, "Vzz_axis": "along c"}, "In": {"Vzz_1e21_V_per_m2": -0.8, "asymmetry": 0.0, "isotope": "115In", "quadrupole_coupling_size_MHz": 15.0, "highest_NQR_line_MHz": 2.5}}}, "ground_state": {"method": "r²SCAN", "program": "dft", "energy_above_hull_meV_per_atom": 33, "magnetic_order": "none"}, "notes_on_the_results": {"notes": ["By Löwdin's projections in the DFT code, Pt1's d orbitals hold 9.06 electrons, and dxy + dx²−y² − (dxz + dyz)/2 − dz² is +0.04, with z along the axis of Vzz; Pt2's d orbitals hold 9.09 electrons, and dxy + dx²−y² − (dxz + dyz)/2 − dz² is −0.01, with z along the axis of Vzz; Pt3's d orbitals hold 9.05 electrons, and dxy + dx²−y² − (dxz + dyz)/2 − dz² is +0.02, with z along the axis of Vzz. These counts move charge from anions to cations, so they compare only between sites with like neighbours, and to about 0.03 electron. A positive imbalance makes Vzz more positive, but uneven p orbitals, which aren't counted, often outweigh it.", "The gradient at Pt1, Pt2 and Pt3 is what is left of large parts that cancel.", "At In, a coarser mesh of k-points may change the gradient by up to a quarter, or by 0.04 × 10²¹ V/m² where it is small.", "We haven't compared a gradient at Pt1, Pt2 and Pt3 with measurement, so the known error doesn't cover it.", "The remaining notes are on the crystal's structure and ground state.", "The crystal lies 33 meV per atom above another structure of this formula, a measured one (COD 9009698) in space group Pm-3m."]}, "run_times": {"this_property": ["r²SCAN single point with electric field gradients (8 atoms, 3,087 k-points): 51 s on 4 vCPUs (Intel Xeon).", "r²SCAN single point with electric field gradients on a coarser k-mesh as a check (8 atoms, 1,600 k-points): 24 s on 4 vCPUs (Intel Xeon).", "r²SCAN single point (8 atoms, 800 k-points): 33 s on 4 vCPUs (Intel Xeon).", "Together these used 7.2 vCPU-minutes."]}}